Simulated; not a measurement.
{"formula": "La4AuGa3", "space_group": "Pmm2", "property": "Bader charges", "method": {"name": "r²SCAN, with Bader's analysis of the density", "program": "our DFT code", "known_error": "In our tests on over 100 crystals, our DFT code's and VASP's mean charges of an element differed by 0.01 e in the median, and by about 0.3 e at most, in perchlorates, where our DFT code's match a calculation with all the electrons."}, "notes": ["Sites are numbered by element in the order of the structure's list, and are given only where an element's atoms differ by 0.05 e or more.", "A Bader charge is not an oxidation state: in a salt it's usually smaller, and in an alloy it also counts how the atoms share the space.", "Our own script averages the atoms' charges, and gives any maximum of the density on a bond between two like atoms of a non-metal or metalloid to those atoms.", "Electrons between the atoms, as in an electride, count as an atom's unless the density has a maximum there.", "The values leave out spin–orbit coupling."], "structure": {"cell": {"a": 4.364, "b": 4.53, "c": 11.306}, "sites": [["La", "1a", 0, 0, 0], ["La", "1b", 0, 0.5, 0.4979], ["La", "1c", 0.5, 0, 0.279], ["La", "1d", 0.5, 0.5, 0.7748], ["Au", "1a", 0, 0, 0.7155], ["Ga", "1b", 0, 0.5, 0.2061], ["Ga", "1c", 0.5, 0, 0.5641], ["Ga", "1d", 0.5, 0.5, 0.0705]], "relaxed_in": "r²SCAN", "starting_structure": "a calculated one from the Alexandria database"}, "values": {"mean_charges_e": {"La": 1.3, "Au": -1.63, "Ga": -1.19}, "charges_of_unlike_sites_e": {"La1": 1.3, "La2": 1.28, "La3": 1.25, "La4": 1.39, "Ga1": -1.24, "Ga2": -1.1, "Ga3": -1.24}, "mean_basin_volumes_Å3": {"La": 26.2, "Au": 32.8, "Ga": 28.6}}, "ground_state": {"method": "r²SCAN", "program": "our DFT code", "energy_above_hull_meV_per_atom": 44, "magnetic_order": "none"}, "run_times": {"this_property": ["Our DFT code, r²SCAN single point with Bader charges (8 atoms, 384 k-points): 54 s on 4 vCPUs (AMD EPYC)."]}}